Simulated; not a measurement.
{"formula": "CsYCd2Br8", "space_group": "C2/m", "property": "refractive index and optical absorption", "method": {"name": "r²SCAN+rVV10 by independent particles, moved to HSE06's gap, without excitons, local fields, phonons or spin–orbit coupling", "program": "dft", "known_error": "In our tests on 54 crystals with direct gaps over 1.2 eV, it missed the refractive index measured below the gap by 3% on average, while Abbe numbers were about a quarter too high, and absorption near the edge was often only half the measured."}, "notes": ["The onsets share the error of HSE06's gap. In our tests on 31 oxides and halides of Zn, Cd, Ga, In, Ge, Sn or Sb, HSE06's gap was nearly always narrower than the measured one, by 0.55 eV on average.", "The remaining notes are on the crystal's structure and ground state.", "The gap of a halide in r²SCAN+rVV10 is typically 25 to 35% too narrow, by our tests."], "caution": "Some of these results are doubtful; see the notes after them.", "structure": {"cell": {"a": 11.168, "b": 7.731, "c": 10.072, "beta": 101.6}, "sites": [["Cs", "2a", 0, 0, 0], ["Y", "2c", 0, 0, 0.5], ["Cd", "4i", 0.3871, 0, 0.7199], ["Br", "4i", 0.2445, 0, 0.479], ["Br", "4i", 0.3223, 0, 0.9449], ["Br", "8j", 0.0485, 0.247, 0.7066]], "relaxed_in": "r²SCAN+rVV10", "starting_structure": "a calculated one from the Alexandria database"}, "values": {"refractive_index_at_long_wavelengths": 1.83, "electronic_permittivity": 3.35, "refractive_index_at_589_nm": 1.88, "refractive_index_at_589_nm_by_polarisation": {"along b": 1.85, "at 23° from a": 1.87, "at 12° from c": 1.91}, "birefringence_at_long_wavelengths": 0.06, "birefringence_at_589_nm": 0.065, "abbe_number": 25, "onset_of_direct_absorption_at_1_per_μm_eV": 4.24, "onset_above_band_gap_eV": 0.28, "onset_of_direct_absorption_at_10_per_μm_eV": 4.91, "direct_absorption_at_589_nm_per_μm": 0, "efficiency_of_an_ideal_solar_cell_0.5_μm_thick_by_direct_absorption_percent": 0.0}, "ground_state": {"method": "r²SCAN+rVV10", "program": "dft", "energy_above_hull_meV_per_atom": 84, "magnetic_order": "none"}, "notes_on_the_results": {"notes": ["Every transition is moved up by 0.73 eV, which makes the least direct gap 3.96 eV, as in HSE06. That is also its band gap.", "The transition across r²SCAN+rVV10's least direct gap, at Γ, is weak: its Kane energy 2|p|²/m is 0.66 eV, as a mean over polarisations. The first transition at that point whose mean Kane energy is 1 eV or more lies 0.68 eV higher.", "Some polarisation reaches 1 per μm at 4.00 eV, and at 4.63 eV all of them do, a spread of 0.63 eV. The first polarisation lies at 30° from a and the last at 25° from c, 83° apart.", "Up to 11 eV, the mean ε₂, smoothed by 0.1 eV, has peaks of 4.2 at 6.0 eV and 4.2 at 8.2 eV.", "Spin–orbit coupling, which is left out, narrows the band gap by 0.08 eV, and may move the onsets by as much.", "The remaining notes are on the crystal's structure and ground state.", "The crystal's relaxation began in space group P-1 with 12 atoms in the primitive cell, and ended within 0.03 Å of the higher symmetry of space group C2/m."]}, "run_times": {"this_property": ["HSE06 single point with band energies (12 atoms, 12 k-points, bands at 6 k-points): 20 s on 16 vCPUs (Intel Xeon).", "r²SCAN+rVV10 single point with independent-particle optics (12 atoms, 48 k-points, 136 bands, k·p interpolation between the k-points): 56 s on 16 vCPUs (Intel Xeon).", "r²SCAN+rVV10 single point with independent-particle optics (12 atoms, 48 k-points, 1 k-point for the optics, 35 empty bands): 10 s on 16 vCPUs (AMD EPYC).", "Together these used 23 vCPU-minutes."]}}